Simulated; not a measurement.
{"formula": "YMg2Sn2", "space_group": "P4/mmm", "property": "relaxed structure and formation energy", "method": {"name": "r²SCAN", "program": "dft", "known_error": "On alloys and other crystals with few anions or none in our tests, it missed measured formation enthalpies by 0.05 eV per atom and volumes by 1.5% on average. Its competing phases and elements may have used any of our builds. Put on one zero, their energies agreed within 0.13 meV per atom in nine of ten, but about one magnetic run in fifty ended in another state."}, "notes": ["The values with spin–orbit coupling rest on a further run, with no atom moved. All the others leave it out.", "The hull is built from a list of measured and predicted phases of these elements, in the same method. Most of those were relaxed by a learned potential and then loosely by DFT, which in a few left the potential's cell as it was.", "In our tests the cohesive energies of 22 transition metals missed by 0.4 eV per atom on average, and a compound carries its elements' errors in proportion.", "The states at the Fermi level are averaged over about 0.1 eV.", "The formation energy is relative to hcp Y (ferromagnetic in r²SCAN, unlike the real metal; the moments lower that metal by about 40 meV per Y atom), hcp Mg and grey Sn.", "Our list of phases has no other structure of this formula, so none was compared.", "r²SCAN puts grey tin, the reference for Sn, about 0.1 eV per atom too far below white tin, the metal (against the real difference in Mehl et al., arXiv:2010.07168). So a metal's formation energy can be about 0.1 eV too high for each Sn atom, as our fit to measured intermetallics also finds, with a wide scatter. That changes its energy above the hull only where elemental Sn is a competing phase."], "structure": {"cell": {"a": 4.389, "c": 6.552}, "sites": [["Y", "1a", 0, 0, 0], ["Mg", "2e", 0, 0.5, 0.5], ["Sn", "2h", 0.5, 0.5, 0.2105]], "relaxed_in": "r²SCAN", "before_relaxation": {"source": "a guess, made by putting other elements into a structure that a learned potential had relaxed, and scaling its cell", "space_group": "P4/mmm", "cell": {"a": 4.548, "c": 6.023}, "sites": [["Y", "1a", 0, 0, 0], ["Mg", "2e", 0, 0.5, 0.5], ["Sn", "2h", 0.5, 0.5, 0.202]]}}, "values": {"formation_energy_eV_per_atom": -0.357, "energy_above_hull_meV_per_atom": 146, "cohesive_energy_eV_per_atom": 3.17, "band_gap_eV": 0.0, "states_at_fermi_level_per_eV_per_atom": 0.35, "unenhanced_sommerfeld_coefficient_mJ_per_K2_per_mol_of_atoms": 0.83, "density_g_per_cm3": 4.93, "volume_Å3_per_atom": 25.24, "magnetic_order": "none", "formation_energy_with_spin_orbit_eV_per_atom": -0.358, "band_gap_with_spin_orbit_eV": 0.0, "states_at_fermi_level_with_spin_orbit_per_eV_per_atom": 0.35, "dimensions_of_bonding": 3, "is_polar": false, "nearest_neighbours_Å": {"Sn–Sn": 2.76, "Mg–Sn": 2.9, "Y–Sn": 3.4}, "neighbours": {"Y": "8 Sn at 3.40 Å and 8 Mg at 3.94 Å", "Mg": "4 Sn at 2.90 Å, 4 Mg at 3.10 Å and 4 Y at 3.94 Å", "Sn": "1 Sn at 2.76 Å, 4 Mg at 2.90 Å and 4 Y at 3.40 Å"}, "lowest_mixture_of_other_formulas": [{"formula": "Mg2Sn", "space_group": "Fm-3m", "share_of_atoms": 0.4, "formation_energy_eV_per_atom": -0.26, "structure_is_from": "the Materials Project"}, {"formula": "YMgSn", "space_group": "I4/mmm", "share_of_atoms": 0.4, "formation_energy_eV_per_atom": -0.678, "structure_is_by_analogy": true}, {"formula": "YSn2", "space_group": "Cmcm", "share_of_atoms": 0.2, "formation_energy_eV_per_atom": -0.639, "structure_is_from": "the Materials Project"}], "energy_above_that_mixture_meV_per_atom": 146}, "notes_on_the_results": {"notes": ["DFT reaches this structure both by itself and after a learned potential has taken the relaxation's first steps. No distortion of lower symmetry was looked for, except any that an order of spins or orbitals brings, so the crystal may be unstable against one.", "No lower state came from starting with parallel or opposed spins."]}, "run_times": {"relaxation_and_ground_state": ["The learned potential PET-MAD, first guess at the structure, which DFT may not use (5 atoms): 11 s on 4 vCPUs (AMD EPYC).", "r²SCAN single point, 10 runs: from 7 s (5 atoms, 256 k-points, light settings) to 16 s (10 atoms, 128 k-points, spin-polarised, light settings) on 4 vCPUs (AMD EPYC), summing to 1.8 min.", "r²SCAN relaxation, 4 runs (5 atoms): from 7 s (108 k-points, 2 steps) to 19 s (640 k-points, 5 steps) on 4 vCPUs (AMD EPYC), summing to 48 s.", "r²SCAN single point with band energies (5 atoms, 384 k-points, bands at 179 k-points): 14 s on 4 vCPUs (AMD EPYC).", "r²SCAN single point with density of states (5 atoms, 245 k-points, 1,960-point k-mesh for the density of states): 10 s on 4 vCPUs (AMD EPYC).", "r²SCAN+SOC single point with density of states (5 atoms, 245 k-points, 1,960-point k-mesh for the density of states): 11 s on 16 vCPUs (AMD EPYC).", "Together these used 16 vCPU-minutes."]}}